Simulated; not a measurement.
{"series": "Wet etching by HF, with 3 further water molecules: B⁻–OSiH₃, with OH or F on the centre", "what_changes": "the number of F groups on the centre", "about": "These values are gathered from the members' own records, and the series may have further members that aren't given here. A pair of members is compared in the methods that have both. The methods disagree on it if two put it in opposite orders, each by more than any stated margin, and it's otherwise too close to tell if one is within that margin. Signs are counted likewise. A percentage is null where the mean size is within the margin. Agreement between methods doesn't show that they're right.", "quantities": [{"quantity": "the free-energy barrier at 25 °C, in kJ/mol, as the largest rise from the separate reactants, their complex or an intermediate", "methods_and_checks": ["Each cluster is a free molecule, whose name gives the bond that breaks after a dash, or as atoms 1 and 2 of its SMILES, and one step's rate isn't a film's etch rate. The functionals' values are def2-TZVPD single points by PySCF 2.15.1, in SMD water unless another continuum is named, on B3LYP-D4's structures, which a learned potential proposed, and with B3LYP-D4's vibrations. Any CCSD(T) is Psi4 1.11's DLPNO, with MP2's correction to the basis limit and ωB97M-V's solvation. The separate reactants are the cluster alone, and the etchant with its waters, each at 1 mol/L but for water, which is pure. Every method's barrier is along the path whose top is the lowest found by ωB97M-V, though it may start from a minimum beside that path, and every method's highest free energy is on that same path, which needn't be the lowest by the other methods. These calculations missed their check against measurements. ωB97M-V's barriers are 13 kJ/mol (17%) off on average for molecules in water, and order 49 of 53 clearly different pairs rightly, but its differences are about as far off as the measured ones are large. Against films' etch rates it's 27 kJ/mol (30%) off for Si, Ge and their compounds, and 44 (54%) too low for metals' oxides. It orders only 24 of 35 clear pairs of films rightly, and wrongly makes nitride faster than silica in dilute HF, and Ge slower than Si in H₂O₂."], "members": [{"member": "[B(OH)₃–OSiH₃]⁻", "note": "Dissociative.", "ωB97M-V": 32.8, "PBE0-D3(BJ)": 40.5, "r²SCAN-D4": 36.7, "LC-ωPBE-D3(BJ)": 36.7, "CCSD(T)": 36.0, "ωB97M-V in C-PCM": 37.9}, {"member": "[B(OH)F₂–OSiH₃]⁻", "note": "Dissociative. Its record lists a doubt.", "ωB97M-V": 73.4, "PBE0-D3(BJ)": 71.1, "r²SCAN-D4": 65.1, "LC-ωPBE-D3(BJ)": 79.7, "CCSD(T)": 75.2, "ωB97M-V in C-PCM": 73.7}], "agreement": {"margin": 4.0, "all methods": {"on_each_member's_sign": {"agree": 2, "disagree": 0}, "on_each_pair's_order": {"agree": 1, "disagree": 0}}, "PBE0-D3(BJ) against ωB97M-V": {"on_each_member's_sign": {"agree": 2, "disagree": 0}, "on_each_pair's_order": {"agree": 1, "disagree": 0}, "mean_difference": 2.7, "mean_absolute_difference_as_percent_of_the_mean_size": 9.4, "mean_absolute_difference_in_changes_between_members_as_percent_of_their_mean_size": 24.6}, "r²SCAN-D4 against ωB97M-V": {"on_each_member's_sign": {"agree": 2, "disagree": 0}, "on_each_pair's_order": {"agree": 1, "disagree": 0}, "mean_difference": -2.2, "mean_absolute_difference_as_percent_of_the_mean_size": 11.5, "mean_absolute_difference_in_changes_between_members_as_percent_of_their_mean_size": 30.0}, "LC-ωPBE-D3(BJ) against ωB97M-V": {"on_each_member's_sign": {"agree": 2, "disagree": 0}, "on_each_pair's_order": {"agree": 1, "disagree": 0}, "mean_difference": 5.1, "mean_absolute_difference_as_percent_of_the_mean_size": 9.6, "mean_absolute_difference_in_changes_between_members_as_percent_of_their_mean_size": 5.9}, "CCSD(T) against ωB97M-V": {"on_each_member's_sign": {"agree": 2, "disagree": 0}, "on_each_pair's_order": {"agree": 1, "disagree": 0}, "mean_difference": 2.5, "mean_absolute_difference_as_percent_of_the_mean_size": 4.7, "mean_absolute_difference_in_changes_between_members_as_percent_of_their_mean_size": 3.4}, "ωB97M-V in C-PCM against ωB97M-V": {"on_each_member's_sign": {"agree": 2, "disagree": 0}, "on_each_pair's_order": {"agree": 1, "disagree": 0}, "mean_difference": 2.7, "mean_absolute_difference_as_percent_of_the_mean_size": 5.1, "mean_absolute_difference_in_changes_between_members_as_percent_of_their_mean_size": 11.8}}}, {"quantity": "the path's highest free energy above the separate reactants at 25 °C, in kJ/mol", "methods_and_checks": ["Each cluster is a free molecule, whose name gives the bond that breaks after a dash, or as atoms 1 and 2 of its SMILES, and one step's rate isn't a film's etch rate. The functionals' values are def2-TZVPD single points by PySCF 2.15.1, in SMD water unless another continuum is named, on B3LYP-D4's structures, which a learned potential proposed, and with B3LYP-D4's vibrations. Any CCSD(T) is Psi4 1.11's DLPNO, with MP2's correction to the basis limit and ωB97M-V's solvation. The separate reactants are the cluster alone, and the etchant with its waters, each at 1 mol/L but for water, which is pure. Every method's barrier is along the path whose top is the lowest found by ωB97M-V, though it may start from a minimum beside that path, and every method's highest free energy is on that same path, which needn't be the lowest by the other methods. These calculations missed their check against measurements. ωB97M-V's barriers are 13 kJ/mol (17%) off on average for molecules in water, and order 49 of 53 clearly different pairs rightly, but its differences are about as far off as the measured ones are large. Against films' etch rates it's 27 kJ/mol (30%) off for Si, Ge and their compounds, and 44 (54%) too low for metals' oxides. It orders only 24 of 35 clear pairs of films rightly, and wrongly makes nitride faster than silica in dilute HF, and Ge slower than Si in H₂O₂."], "members": [{"member": "[B(OH)₃–OSiH₃]⁻", "ωB97M-V": 20.4, "PBE0-D3(BJ)": 18.9, "r²SCAN-D4": 14.0, "LC-ωPBE-D3(BJ)": 25.2, "CCSD(T)": 25.6, "ωB97M-V in C-PCM": 8.2}, {"member": "[B(OH)F₂–OSiH₃]⁻", "ωB97M-V": 73.4, "PBE0-D3(BJ)": 71.1, "r²SCAN-D4": 65.1, "LC-ωPBE-D3(BJ)": 79.7, "CCSD(T)": 75.2, "ωB97M-V in C-PCM": 73.7}], "agreement": {"margin": 4.0, "all methods": {"on_each_member's_sign": {"agree": 2, "disagree": 0}, "on_each_pair's_order": {"agree": 1, "disagree": 0}}, "PBE0-D3(BJ) against ωB97M-V": {"on_each_member's_sign": {"agree": 2, "disagree": 0}, "on_each_pair's_order": {"agree": 1, "disagree": 0}, "mean_difference": -1.9, "mean_absolute_difference_as_percent_of_the_mean_size": 4.1, "mean_absolute_difference_in_changes_between_members_as_percent_of_their_mean_size": 1.5}, "r²SCAN-D4 against ωB97M-V": {"on_each_member's_sign": {"agree": 2, "disagree": 0}, "on_each_pair's_order": {"agree": 1, "disagree": 0}, "mean_difference": -7.35, "mean_absolute_difference_as_percent_of_the_mean_size": 15.7, "mean_absolute_difference_in_changes_between_members_as_percent_of_their_mean_size": 3.6}, "LC-ωPBE-D3(BJ) against ωB97M-V": {"on_each_member's_sign": {"agree": 2, "disagree": 0}, "on_each_pair's_order": {"agree": 1, "disagree": 0}, "mean_difference": 5.55, "mean_absolute_difference_as_percent_of_the_mean_size": 11.8, "mean_absolute_difference_in_changes_between_members_as_percent_of_their_mean_size": 2.8}, "CCSD(T) against ωB97M-V": {"on_each_member's_sign": {"agree": 2, "disagree": 0}, "on_each_pair's_order": {"agree": 1, "disagree": 0}, "mean_difference": 3.5, "mean_absolute_difference_as_percent_of_the_mean_size": 7.5, "mean_absolute_difference_in_changes_between_members_as_percent_of_their_mean_size": 6.4}, "ωB97M-V in C-PCM against ωB97M-V": {"on_each_member's_sign": {"agree": 2, "disagree": 0}, "on_each_pair's_order": {"agree": 1, "disagree": 0}, "mean_difference": -5.95, "mean_absolute_difference_as_percent_of_the_mean_size": 13.3, "mean_absolute_difference_in_changes_between_members_as_percent_of_their_mean_size": 23.6}}}, {"quantity": "the free energy of the whole reaction with the neutral reagent, between separate molecules with no explicit water at 25 °C, in kJ/mol", "methods_and_checks": ["Each cluster is a free molecule, whose name gives the bond that breaks after a dash, or as atoms 1 and 2 of its SMILES, and one step's rate isn't a film's etch rate. The functionals' values are def2-TZVPD single points by PySCF 2.15.1, in SMD water unless another continuum is named, on B3LYP-D4's structures, which a learned potential proposed, and with B3LYP-D4's vibrations. Any CCSD(T) is Psi4 1.11's DLPNO, with MP2's correction to the basis limit and ωB97M-V's solvation. The separate reactants are the cluster alone, and the etchant with its waters, each at 1 mol/L but for water, which is pure.", "Against eight measured equilibria, ωB97M-V's net reactions are 28 kJ/mol (109%) too favourable for the four in which HF replaces a borate's OH, and 6 (47%) off on average for the rest.", "Against the NBS tables (Wagman et al., J. Phys. Chem. Ref. Data 11, Suppl. 2, 1982), ωB97M-V in SMD hydrates a lone HF 14 kJ/mol (43%) too weakly, and a water 4 kJ/mol (16%) too strongly, which by itself makes the side with HF too high."], "members": [{"member": "[B(OH)₃–OSiH₃]⁻", "ωB97M-V": -49.6, "PBE0-D3(BJ)": -49.7, "r²SCAN-D4": -50.4, "LC-ωPBE-D3(BJ)": -50.3, "CCSD(T)": -47.5, "ωB97M-V in C-PCM": -48.6}, {"member": "[B(OH)F₂–OSiH₃]⁻", "ωB97M-V": -45.3, "PBE0-D3(BJ)": -46.5, "r²SCAN-D4": -47.3, "LC-ωPBE-D3(BJ)": -46.0, "CCSD(T)": -45.2, "ωB97M-V in C-PCM": -43.8}], "agreement": {"margin": 4.0, "all methods": {"on_each_member's_sign": {"agree": 2, "disagree": 0}, "on_each_pair's_order": {"agree": 0, "disagree": 0, "too_close_to_tell": 1}}, "PBE0-D3(BJ) against ωB97M-V": {"on_each_member's_sign": {"agree": 2, "disagree": 0}, "on_each_pair's_order": {"agree": 0, "disagree": 0, "too_close_to_tell": 1}, "mean_difference": -0.65, "mean_absolute_difference_as_percent_of_the_mean_size": 1.4, "mean_absolute_difference_in_changes_between_members_as_percent_of_their_mean_size": 25.6}, "r²SCAN-D4 against ωB97M-V": {"on_each_member's_sign": {"agree": 2, "disagree": 0}, "on_each_pair's_order": {"agree": 0, "disagree": 0, "too_close_to_tell": 1}, "mean_difference": -1.4, "mean_absolute_difference_as_percent_of_the_mean_size": 3.0, "mean_absolute_difference_in_changes_between_members_as_percent_of_their_mean_size": 27.9}, "LC-ωPBE-D3(BJ) against ωB97M-V": {"on_each_member's_sign": {"agree": 2, "disagree": 0}, "on_each_pair's_order": {"agree": 1, "disagree": 0}, "mean_difference": -0.7, "mean_absolute_difference_as_percent_of_the_mean_size": 1.5, "mean_absolute_difference_in_changes_between_members_as_percent_of_their_mean_size": 0.0}, "CCSD(T) against ωB97M-V": {"on_each_member's_sign": {"agree": 2, "disagree": 0}, "on_each_pair's_order": {"agree": 0, "disagree": 0, "too_close_to_tell": 1}, "mean_difference": 1.1, "mean_absolute_difference_as_percent_of_the_mean_size": 2.3, "mean_absolute_difference_in_changes_between_members_as_percent_of_their_mean_size": 46.5}, "ωB97M-V in C-PCM against ωB97M-V": {"on_each_member's_sign": {"agree": 2, "disagree": 0}, "on_each_pair's_order": {"agree": 1, "disagree": 0}, "mean_difference": 1.25, "mean_absolute_difference_as_percent_of_the_mean_size": 2.6, "mean_absolute_difference_in_changes_between_members_as_percent_of_their_mean_size": 11.6}}}]}